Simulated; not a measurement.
{"formula": "La2RuRh3Sb4", "space_group": "P-4m2", "property": "electric field gradients and quadrupole couplings", "method": {"name": "r²SCAN", "program": "dft", "known_error": "In our tests on 74 crystals, 83 quadrupole couplings of various elements lay typically 10% from the measured ones, and within 25% four times in five, though small ones can be far off."}, "notes": ["The gradients are for atoms at rest. Vzz is the tensor's principal value of largest size. A coupling is the size of eQVzz/h, for the isotope's tabulated quadrupole moment Q (Stone, IAEA, INDC(NDS)-0833, 2021). A site's number counts its element's sites in the structure's order.", "Spin–orbit coupling is left out, which can move the gradients at and beside Sb. In our tests it moved some heavy elements' by next to nothing, and Bi's in Bi₂Se₃ by over half."], "caution": "Some of these results are doubtful; see the notes after them.", "structure": {"cell": {"a": 4.527, "c": 10.574}, "sites": [["La", "2g", 0, 0.5, 0.2491], ["Ru", "1a", 0, 0, 0], ["Rh", "1b", 0.5, 0.5, 0], ["Rh", "2g", 0, 0.5, 0.623], ["Sb", "1c", 0.5, 0.5, 0.5], ["Sb", "1d", 0, 0, 0.5], ["Sb", "2g", 0, 0.5, 0.8689]], "relaxed_in": "r²SCAN", "starting_structure": "a calculated one from the Alexandria database"}, "values": {"sites": {"La": {"Vzz_1e21_V_per_m2": 2.15, "asymmetry": 0.46, "isotope": "139La", "quadrupole_coupling_size_MHz": 10.7, "highest_NQR_line_MHz": 2.24}, "Ru": {"Vzz_1e21_V_per_m2": -6.74, "asymmetry": 0.0, "isotope": "101Ru", "quadrupole_coupling_size_MHz": 75.0, "highest_NQR_line_MHz": 22.5}, "Rh1": {"Vzz_1e21_V_per_m2": -5.21, "asymmetry": 0.0}, "Rh2": {"Vzz_1e21_V_per_m2": -2.27, "asymmetry": 0.06}, "Sb1": {"Vzz_1e21_V_per_m2": -16.1, "asymmetry": 0.0, "Vzz_axis": "along c", "isotope": "121Sb", "quadrupole_coupling_size_MHz": 212, "highest_NQR_line_MHz": 63.5}, "Sb2": {"Vzz_1e21_V_per_m2": -16.5, "asymmetry": 0.0, "Vzz_axis": "along c", "isotope": "121Sb", "quadrupole_coupling_size_MHz": 217, "highest_NQR_line_MHz": 65.1}, "Sb3": {"Vzz_1e21_V_per_m2": 4.77, "asymmetry": 0.79, "Vzz_axis": "at right angles to c", "isotope": "121Sb", "quadrupole_coupling_size_MHz": 62.7, "highest_NQR_line_MHz": 17.2}}}, "ground_state": {"method": "r²SCAN", "program": "dft", "energy_above_hull_meV_per_atom": 18, "magnetic_order": "none"}, "notes_on_the_results": {"notes": ["By Löwdin's projections, Sb1's p orbital along the axis of Vzz holds 1.25 electrons, and the two across it 1.05 each on average; Sb2's p orbital along the axis of Vzz holds 1.25 electrons, and the two across it 1.05 each on average; Sb3's p orbital along the axis of Vzz holds 1.14 electrons, and the two across it 1.14 each on average. These counts move charge from anions to cations, so they compare only between sites with like neighbours, and to about 0.03 electron. In our tests an imbalance of under 0.2 electron followed the gradient poorly.", "At La, Ru, Rh1 and Rh2, a coarser mesh of k-points may change the gradient by up to a quarter, or by 0.04 × 10²¹ V/m² where it is small."]}, "run_times": {"this_property": ["r²SCAN single point with electric field gradients (10 atoms, 1,800 k-points): 31 s on 16 vCPUs (AMD EPYC).", "r²SCAN single point with electric field gradients (10 atoms, 864 k-points): 55 s on 4 vCPUs (AMD EPYC).", "r²SCAN single point (10 atoms, 384 k-points): 46 s on 4 vCPUs (AMD EPYC).", "Together these used 15 vCPU-minutes."]}}